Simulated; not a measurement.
{"formula": "Cr2MoF8", "space_group": "C2/m", "property": "magnetic moments under pressure", "method": {"name": "r²SCAN+U (U = 1 eV on Cr and 2.7 eV on Mo), from cells of slightly less and more volume with the shape and atoms relaxed, at 0 K", "program": "dft", "known_error": "In our tests of r²SCAN on three strongly magnetic metals, the net moment's fall with pressure was within 12% of the measured one in two of them, but three times too small in YFe₂, and in 29 crystals whose d ln m/d ln V was 1 or more, another meta-GGA found no magnetic order in half, and typically differed by a factor of two in the rest."}, "notes": ["The remaining notes are on the crystal's structure and ground state.", "r²SCAN+U can choose the wrong magnetic order, or give one to a crystal that really has none."], "caution": "The crystal's structure or ground state is in some doubt; see the notes after the results.", "values": {"log_moment_slope_with_log_volume": 0.07, "hydrostatic_bulk_modulus_GPa": 72.6}, "structure": {"cell": {"a": 9.455, "b": 6.866, "c": 4.289, "beta": 91.69}, "sites": [["Cr", "4i", 0.3804, 0, 0.7473], ["Mo", "2a", 0, 0, 0], ["F", "4i", 0.1783, 0, 0.7389], ["F", "4i", 0.4091, 0, 0.2487], ["F", "8j", 0.1079, 0.2192, 0.2389]], "relaxed_in": "r²SCAN+U (U = 1 eV on Cr and 2.7 eV on Mo)", "starting_structure": "a calculated one from the Alexandria database"}, "ground_state": {"method": "r²SCAN+U", "program": "dft", "energy_above_hull_meV_per_atom": 96, "magnetic_order": "ferrimagnetic"}, "notes_on_the_results": {"notes": ["With 2% less and more volume (steps of 0.02 in ln V), and the shape and atoms relaxed, in the same magnetic order, the pressure changes by +1.51 and −1.39 GPa, which is a bulk modulus of 72.6 GPa. Each 1% of volume changes a by 0.45%, b by 0.18% and c by 0.35%, and the angles too.", "The integral of the spin density's size, which is 0.90 μB per atom, changes by −0.14% when squeezed and by +0.14% when stretched, so d ln m/d ln V is 0.07. The net moment doesn't change.", "The remaining notes are on the crystal's structure and ground state.", "The lowest calculated mixture of competing phases rests on the fitted energy of Mo, with which that metal's compounds are usually off by 0.1 eV for each of its atoms, and seldom by over 0.3. Alloys and other metal-rich compounds of Mo are left out in r²SCAN+U, and one of them might lower the mixture.", "The ground state's Fermi level lies about 0.8 eV above a gap of about 1.2 eV, with 1 electron between them for every 11 atoms, and about 0.6 eV below a gap of about 0.7 eV, with 1 hole between them for every 11 atoms.", "The crystal comes out as a metal with its U, which suits insulators: a U favours moments, and an order of charges or orbitals that would open a gap can be missed."]}, "run_times": {"this_property": ["r²SCAN+U relaxation in a fixed cell, 9 runs (11 atoms, 686 k-points, spin-polarised): from 34 s (2 steps) to 56 s (4 steps) on 16 vCPUs (AMD EPYC), summing to 6.8 min."]}}